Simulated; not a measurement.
{"step": "a step that breaks Ge122–O194 and O194–H196 and forms Ge131–O194 and O192–H196, which the search gave in place of Ge–O + H₂O → Ge–OH + H–O", "site": "one of the stack's own Ge–O bonds", "place": "1.4 Å into the amorphous GeO₂ from interface 1, Ge(001) under GeO₂", "stack": "GeO₂ on Ge(001)", "model": "The clean cell has 193 atoms and is 11.4 × 11.4 Å in the plane. It repeats 18 Å of Ge and 11 Å of amorphous GeO₂, with no vacuum. In the plane the Ge has r²SCAN's lattice constant (a = 5.677 Å). The film is one small, fully bonded network of about 3.6 g/cm³, which stands in for the glass. The channel's atoms with one, two and three bonds to O number 4, 4 and 0 at interface 1, and 1, 4 and 3 at interface 2. The cell is one of 48 networks that were annealed by switching bonds under a model of springs, with six H atoms on chosen sorts of site. The learned potential PET-MAD relaxed the lowest, and r²SCAN chose among eight for a low energy, a clean gap, a small field in the channel and a usual density. The cell was aged until 47 anneals and pushes with PET-MAD proposed nothing that r²SCAN put 0.01 eV lower. r²SCAN then relaxed its atoms and its period. A real interface has many local structures, and this is only one.", "method": "Plane-wave PAW DFT in our DFT code, with waves that fade out about a cutoff of 510 eV and end at 561, the one k-point (¼, ¼, ¼) and 0.01 eV of Gaussian smearing. A model of springs sketched routes for this step, with its possible partners and the sides from which they meet. PET-MAD and another learned potential followed those, and proposed 6 routes. The meta-GGA r²SCAN took a single point at each one's top, and relaxed the ends of each, with all atoms free in a fixed lattice. It ran a climbing-image nudged elastic band of five inner images on 3 of them, and the one with about the lowest top is given, with a preference for the named bonds and for low ends. The screened hybrid HSE06 then relaxed that route's ends and band again. The values in the double range-separated hybrid HISS are single points on HSE06's structures. The values in r²SCAN+rVV10 and the GGA RPBE are single points on r²SCAN's structures. The periodic images of each stage's fitted dipole are removed by this study's own model of layered dielectrics. Every functional's start, top and end were solved with a search for lower electronic states. This is one step at one site of one model, and another mechanism can be lower. The energies have no vibrations, tunnelling or temperature.", "known_errors": "Against 10 measured activation energies of H₂'s reaction with dangling bonds and of the H's loss, with zero-point terms, HSE06 was 0.35 eV off on average (16% of their size). That missed our marks, but beat predicting no change between like cases. The others' mean misses were: HISS 0.36 eV (17%), r²SCAN 0.39 eV (18%). At the Si and Ge of a channel, its barriers counted from H₂ in the gas were on average 0.33 eV too low (21%), and its energies to free an H atom 0.48 eV too high (18%). Some of the measured barriers count from H₂ dissolved in the oxide, which could move that first error by 0.1 eV (6%) either way. Those are all in Si, SiGe, SiC or SiO₂, and no other material's, passivant's or step's energy was checked. In 162 cases drawn at random, a wider search from another seed found a top over 0.1 eV lower in r²SCAN for 11, by up to 1.05 eV (65% of its barrier). In 124 cases, VASP's r²SCAN barrier on the same structures differed by 0.01 eV on average (0.9%).", "notes": ["The path was begun for the named step, so a more direct one between these ends can be much lower.", "In HSE06 and r²SCAN the step between the relaxed ends differs from its name, as Ge122–O194 also breaks and Ge131–O192 is bonded at both ends.", "In HSE06 the path passes a well of at least 0.21 eV, so it is more than one step, and only one of its tops was climbed.", "In r²SCAN the path passes a well of at least 0.23 eV, so it is more than one step, and only one of its tops was climbed."], "conventions": "The reaction energy is the end's less the start's. Each is this route's own local minimum, with the reactants or the products side by side, and their lowest form can lie well under it. Atoms keep their numbers in the clean stack, but for added ones and the site's own H, which follow those, and z runs across the layers. Each near atom is given in one periodic image, so a bond may cross the cell's edge. An IAO charge is an atom's charge in our DFT code's intrinsic atomic orbitals.", "bonds_in_HSE06": {"broken": ["Ge122–O194", "O194–H196"], "formed": ["Ge131–O194", "O192–H196"]}, "barrier_eV": {"HSE06": 0.7, "HISS": 0.7, "r²SCAN": 0.67, "r²SCAN+rVV10": 0.67, "RPBE": 0.86}, "reverse_barrier_eV": {"HSE06": 0.39, "HISS": 0.43, "r²SCAN": 0.41, "r²SCAN+rVV10": 0.42, "RPBE": 0.4}, "reaction_energy_eV": {"HSE06": 0.3, "HISS": 0.27, "r²SCAN": 0.26, "r²SCAN+rVV10": 0.26, "RPBE": 0.46}, "eV over the neutral site alone and H₂O in the gas": {"start": {"HSE06": -0.01, "HISS": -0.02, "r²SCAN": -0.27, "r²SCAN+rVV10": -0.49, "RPBE": 0.34}, "top": {"HSE06": 0.69, "HISS": 0.68, "r²SCAN": 0.4, "r²SCAN+rVV10": 0.18, "RPBE": 1.19}, "end": {"HSE06": 0.29, "HISS": 0.25, "r²SCAN": -0.01, "r²SCAN+rVV10": -0.24, "RPBE": 0.8}}, "agreement_of_the_functionals": {"spread_of_the_barrier": "0.19 eV, or 27% of HSE06's barrier", "all_give_the_reaction_energy_one_sign": true}, "paths": {"HSE06": {"distance_along_it_angstrom": [0.0, 2.18, 4.03, 6.18, 8.23, 10.1, 11.28], "uncorrected_energy_eV": [0.0, 0.06, 0.08, 0.25, 0.04, 0.69, 0.31], "lengths_angstrom": {"Ge122–O194": [2.26, 2.59, 3.02, 3.18, 3.63, 4.1, 4.21], "Ge131–O192": [1.73, 1.73, 1.74, 1.74, 1.78, 1.91, 2.01], "Ge131–O194": [3.96, 3.95, 3.91, 2.77, 2.04, 1.91, 1.81], "O192–H196": [4.44, 3.86, 3.08, 2.51, 2.22, 1.16, 0.98], "O194–H196": [0.96, 0.96, 0.96, 0.97, 0.98, 1.26, 2.09]}}, "r²SCAN": {"distance_along_it_angstrom": [0.0, 1.62, 3.45, 5.85, 7.88, 9.93, 11.17], "uncorrected_energy_eV": [0.0, 0.04, 0.1, 0.26, 0.03, 0.67, 0.27], "lengths_angstrom": {"Ge122–O194": [2.22, 2.34, 2.86, 3.16, 3.57, 4.14, 4.25], "Ge131–O192": [1.74, 1.74, 1.74, 1.75, 1.78, 1.91, 1.99], "Ge131–O194": [3.95, 3.93, 3.91, 2.78, 2.05, 1.93, 1.82], "O192–H196": [4.44, 3.99, 3.3, 2.51, 2.21, 1.17, 0.98], "O194–H196": [0.97, 0.97, 0.97, 0.97, 0.98, 1.28, 2.14]}}}, "hydrogen's_vibrations_in_r²SCAN": {"moving_atoms_with_all_others_held": ["H196"], "harmonic_modes_per_cm": {"start": [585, 1117, 3614], "top": ["1015i", 1132, 1852], "end": [691, 1137, 3316]}, "zero_point_energy_to_add_eV": {"barrier": {"H": -0.145, "D": -0.102}, "reverse_barrier": {"H": -0.134, "D": -0.095}, "reaction_energy": {"H": -0.011, "D": -0.008}}}, "rates": {"about": "Estimates as (kT/h) exp(−barrier/kT), with any zero-point term above, and with no entropy or tunnelling. They are for atoms that already lie as at that end, so the supply of a reactant isn't in them. A barrier under 0.15 eV has none, nor has a path with no top between its ends, or an end that is held or that lies over a dip. The isotope ratio is from the harmonic partition functions of the modes above. An error of 0.1 eV is a factor of 18 at 125 °C, and of 6 at 400 °C.", "forward at 125 °C": {"log10_per_second": {"HSE06": 5.9, "HISS": 5.9, "r²SCAN": 6.3, "r²SCAN+rVV10": 6.3, "RPBE": 3.9}, "spread_in_decades": 2.4, "rate_over_that_with_D_for_every_moving_H": 3.9}, "forward at 400 °C": {"log10_per_second": {"HSE06": 9.0, "HISS": 9.0, "r²SCAN": 9.2, "r²SCAN+rVV10": 9.2, "RPBE": 7.8}, "spread_in_decades": 1.4, "rate_over_that_with_D_for_every_moving_H": 2.4}, "reverse at 125 °C": {"log10_per_second": {"HSE06": 9.7, "HISS": 9.2, "r²SCAN": 9.4, "r²SCAN+rVV10": 9.3, "RPBE": 9.6}, "spread_in_decades": 0.5, "rate_over_that_with_D_for_every_moving_H": 3.4}, "reverse at 400 °C": {"log10_per_second": {"HSE06": 11.2, "HISS": 10.9, "r²SCAN": 11.1, "r²SCAN+rVV10": 11.0, "RPBE": 11.2}, "spread_in_decades": 0.3, "rate_over_that_with_D_for_every_moving_H": 2.3}}, "electrons_in_HSE06": {"gap of Ge, eV": 0.67, "start": {"iao_charges": {"O194": -0.71, "H195": 0.39, "H196": 0.41, "Ge131": 1.64, "O192": -0.8}}, "top": {"iao_charges": {"O194": -0.78, "H195": 0.41, "H196": 0.4, "Ge131": 1.62, "O192": -0.76}}, "end": {"iao_charges": {"O194": -0.83, "H195": 0.4, "H196": 0.4, "Ge131": 1.62, "O192": -0.7}, "localised orbitals over the valence edge of Ge": [{"eV": -3.11, "spin": "both", "filling": 1.0, "largest_shares": {"O194": 0.23, "O188": 0.12}}]}}, "ends_in_HSE06": {"start": [{"atom": "O194", "bonds_angstrom": {"H196": 0.963, "H195": 0.972, "Ge122": 2.255}, "bond_angles_degrees": [103.1, 108.5, 120.4]}, {"atom": "H195", "bonds_angstrom": {"O194": 0.972}}, {"atom": "H196", "bonds_angstrom": {"O194": 0.963}}, {"atom": "Ge131", "bonds_angstrom": {"O188": 1.721, "O192": 1.732, "O146": 1.743, "O141": 1.745}, "bond_angles_degrees": [106.2, 106.9, 107.7, 108.3, 111.7, 116.0]}, {"atom": "O192", "bonds_angstrom": {"Ge131": 1.732, "Ge89": 1.79}, "bond_angles_degrees": [128.5]}], "end": [{"atom": "O194", "bonds_angstrom": {"H195": 0.968, "Ge131": 1.806}, "bond_angles_degrees": [112.2]}, {"atom": "H195", "bonds_angstrom": {"O194": 0.968}}, {"atom": "H196", "bonds_angstrom": {"O192": 0.978}}, {"atom": "Ge131", "bonds_angstrom": {"O188": 1.767, "O146": 1.779, "O141": 1.804, "O194": 1.806, "O192": 2.005}}, {"atom": "O192", "bonds_angstrom": {"H196": 0.978, "Ge89": 1.861, "Ge131": 2.005}, "bond_angles_degrees": [104.7, 113.5, 134.0]}]}, "near_atoms_in_HSE06_angstrom": {"start": {"H196": [-1.82, -1.8, 2.66], "O192": [0.86, -0.53, -0.64], "O194": [-2.41, -2.29, 2.07], "H195": [-3.08, -2.74, 2.61], "Ge131": [1.23, -1.27, 0.88], "O182": [-1.67, 1.41, -0.65], "Ge89": [0.81, -1.28, -2.26], "O146": [-0.05, -2.21, 1.6], "Ge127": [-1.85, 2.29, 0.84], "O188": [1.67, -0.04, 2.0], "O141": [2.55, -2.38, 0.59], "Ge94": [-1.22, 2.14, -2.21], "O133": [-2.07, 1.22, 2.21], "H98": [-3.26, -0.07, -1.17], "O187": [-0.43, 3.23, 1.17], "Ge86": [-0.07, 0.53, -3.62], "O150": [-1.71, -2.94, -0.71], "O165": [-0.09, 3.38, -1.71], "Ge117": [0.88, 3.14, 2.31], "O138": [0.62, 1.95, 3.55], "Ge114": [1.25, 0.33, 3.64], "Ge122": [-0.98, -3.48, 0.79], "Ge96": [-0.96, -3.05, -2.32], "O152": [0.07, -0.79, 4.22], "Ge126": [2.14, -4.09, 0.71], "O156": [0.48, -4.41, 0.24], "Ge112": [-3.53, 1.26, 3.16], "O139": [-4.48, -0.02, 2.47], "O185": [-2.06, -4.78, 1.27], "O183": [-4.59, -3.43, 0.57], "O142": [-2.16, -1.62, 5.53], "Ge121": [-3.69, -4.92, 0.64], "O186": [-4.39, -3.59, 3.63], "Ge124": [5.68, -2.51, 4.25], "Ge125": [-4.0, -4.88, 4.79]}, "top, those over 0.1 Å from the start": {"H196": [0.0, 0.0, 0.0], "O192": [0.76, -0.65, -0.6], "O194": [-0.16, 0.12, 1.25], "H195": [-1.03, 0.01, 1.66], "Ge131": [0.96, -1.43, 1.12], "O182": [-1.72, 1.52, -0.66], "O146": [-0.32, -2.54, 1.65], "Ge127": [-1.95, 2.37, 0.85], "O188": [2.02, -0.84, 2.38], "O141": [2.14, -2.54, 0.38], "O133": [-2.28, 1.26, 2.15], "O187": [-0.56, 3.29, 1.31], "O150": [-1.62, -3.27, -0.78], "Ge117": [0.91, 3.05, 2.22], "O138": [0.94, 1.78, 3.37], "Ge114": [1.43, 0.14, 3.69], "Ge122": [-0.88, -3.88, 0.68], "Ge96": [-0.94, -3.14, -2.41], "O152": [0.02, -0.68, 4.28], "Ge126": [2.15, -4.24, 0.7], "O156": [0.53, -4.87, 0.33], "Ge112": [-3.73, 1.27, 3.14], "O139": [-4.64, 0.03, 2.37], "O185": [-2.2, -4.76, 1.39], "O183": [-4.56, -3.29, 0.6], "Ge121": [-3.8, -4.86, 0.69]}, "end, those over 0.1 Å from the start": {"H196": [-0.01, 0.12, -0.53], "O192": [0.66, -0.58, -0.62], "O194": [-0.05, 0.2, 1.56], "H195": [-0.88, 0.05, 2.04], "Ge131": [0.85, -1.33, 1.24], "O182": [-1.56, 1.42, -0.64], "O146": [-0.44, -2.48, 1.66], "O188": [1.98, -0.98, 2.55], "O141": [2.0, -2.4, 0.35], "O133": [-2.3, 1.17, 2.18], "O187": [-0.55, 3.22, 1.37], "O150": [-1.65, -3.24, -0.79], "Ge117": [0.97, 3.05, 2.2], "O138": [1.22, 1.88, 3.43], "Ge114": [1.42, 0.17, 3.73], "Ge122": [-0.92, -3.82, 0.69], "Ge96": [-0.96, -3.14, -2.42], "O152": [-0.08, -0.44, 4.36], "O156": [0.51, -4.78, 0.33], "Ge112": [-3.75, 1.25, 3.16], "O139": [-4.7, 0.04, 2.37], "O185": [-2.21, -4.76, 1.37], "Ge121": [-3.8, -4.89, 0.65], "O186": [-4.44, -3.7, 3.59]}}, "other_routes_in_r²SCAN": ["Its top lies 0.00 eV over the given one's, and in it Ge131–O192 doesn't change as named and Ge131–O194 doesn't change as named.", "Its top lies 0.15 eV over the given one's, and in it Ge122–O194 also breaks."], "run_times": ["r²SCAN relaxation in our DFT code (193 atoms): 119 s on 16 vCPUs (AMD EPYC).", "r²SCAN single point with a search for lower states in our DFT code, 4 runs (193 to 196 atoms): 159 to 326 s each on 16 vCPUs (AMD EPYC, Intel Xeon).", "sketches of the reaction's routes from a model of springs: 4 s on 2 vCPUs (AMD EPYC).", "searches for saddles and their ends with a learned potential, and not DFT (196 atoms): 47 s on one shared H100.", "r²SCAN single point in our DFT code, 6 runs (196 atoms): 45 to 171 s each on 16 vCPUs (AMD EPYC, Intel Xeon, Intel Xeon 6975P-C, Intel Xeon Platinum 8488C).", "r²SCAN relaxation of a reaction's end in our DFT code, 12 runs (196 atoms): 143 to 608 s each on 16 vCPUs (AMD EPYC, Intel Xeon, Intel Xeon Platinum 8375C).", "search of the reaction's routes with the learned potential PET-MAD (196 atoms): 713 s on 16 vCPUs (AMD EPYC).", "r²SCAN elastic band in our DFT code, 3 runs (196 atoms): 645 to 2,627 s each on 32 vCPUs (AMD EPYC, AMD EPYC 9755, Intel Xeon).", "HSE06 relaxation in our DFT code (193 atoms): 317 s on 32 vCPUs (AMD EPYC).", "HSE06 single point with a search for lower states in our DFT code (193 atoms): 48 s on one H200.", "HSE06 relaxation of a reaction's end in our DFT code, 2 runs (196 atoms): 260 to 277 s each on 32 vCPUs (AMD EPYC).", "HSE06 elastic band in our DFT code (196 atoms): 3,744 s on 32 vCPUs (Intel Xeon).", "HSE06 single point with a search for lower states in our DFT code, 3 runs (196 atoms): 823 to 1,505 s each on 32 vCPUs (AMD EPYC, Intel Xeon).", "HISS single point with a search for lower states in our DFT code, 3 runs (196 atoms): 896 to 2,243 s each on 32 vCPUs (AMD EPYC, Intel Xeon).", "HISS single point with a search for lower states in our DFT code (193 atoms): 60 s on one H200.", "RPBE single point with a search for lower states in our DFT code, 4 runs (193 to 196 atoms): 148 to 240 s each on 16 vCPUs (AMD EPYC, AMD EPYC 9755, Intel Xeon).", "r²SCAN+rVV10 single point with a search for lower states in our DFT code, 4 runs (193 to 196 atoms): 235 to 302 s each on 16 vCPUs (AMD EPYC, Intel Xeon, Intel Xeon 6975P-C).", "r²SCAN displacements of hydrogen in our DFT code, 3 runs (196 atoms): 231 to 586 s each on 16 vCPUs (AMD EPYC, Intel Xeon)."]}